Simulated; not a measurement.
{"formula": "Y3AlO6", "space_group": "R-3", "property": "electric field gradients and quadrupole couplings", "method": {"name": "r²SCAN", "program": "dft", "known_error": "In our tests on 74 crystals, 83 quadrupole couplings of various elements lay typically 10% from the measured ones, and within 25% four times in five, though small ones can be far off."}, "notes": ["The gradients are for atoms at rest. Vzz is the tensor's principal value of largest size. A coupling is the size of eQVzz/h, for the isotope's tabulated quadrupole moment Q (Stone, IAEA, INDC(NDS)-0833, 2021). A site's number counts its element's sites in the structure's order.", "The remaining notes are on the crystal's structure and ground state.", "The gap in r²SCAN is typically 20 to 30% too narrow, by our tests."], "structure": {"cell": {"a": 9.245, "c": 10.576}, "sites": [["Y", "18f", 0.042, 0.2681, 0.2023], ["Al", "3a", 0, 0, 0], ["Al", "3b", 0, 0, 0.5], ["O", "18f", 0.0273, 0.1809, 0.8911], ["O", "18f", 0.0284, 0.1955, 0.4033]], "relaxed_in": "r²SCAN", "starting_structure": "a calculated one from the Materials Project"}, "values": {"sites": {"Y": {"Vzz_1e21_V_per_m2": -5.87, "asymmetry": 0.29}, "Al1": {"Vzz_1e21_V_per_m2": -0.127, "asymmetry": 0.0, "Vzz_axis": "along c", "isotope": "27Al", "quadrupole_coupling_size_MHz": 0.452, "highest_NQR_line_MHz": 0.136}, "Al2": {"Vzz_1e21_V_per_m2": 0.87, "asymmetry": 0.0, "Vzz_axis": "along c", "isotope": "27Al", "quadrupole_coupling_size_MHz": 3.09, "highest_NQR_line_MHz": 0.926}, "O1": {"Vzz_1e21_V_per_m2": 1.99, "asymmetry": 0.13, "isotope": "17O", "quadrupole_coupling_size_MHz": 1.23, "highest_NQR_line_MHz": 0.369}, "O2": {"Vzz_1e21_V_per_m2": 2.56, "asymmetry": 0.24, "isotope": "17O", "quadrupole_coupling_size_MHz": 1.59, "highest_NQR_line_MHz": 0.471}}}, "ground_state": {"method": "r²SCAN", "program": "dft", "energy_above_hull_meV_per_atom": 59, "magnetic_order": "none"}, "notes_on_the_results": {"notes": ["By Löwdin's projections, Al1's p orbital along the axis of Vzz holds 0.45 electrons, and the two across it 0.45 each on average; Al2's p orbital along the axis of Vzz holds 0.42 electrons, and the two across it 0.45 each on average. These counts move charge from anions to cations, so they compare only between sites with like neighbours, and to about 0.03 electron. In our tests an imbalance of under 0.2 electron followed the gradient poorly.", "The remaining notes are on the crystal's structure and ground state.", "Another structure of this formula, one from the Materials Project in space group Cmc2_1, lies 43 meV per atom below the crystal."]}, "run_times": {"this_property": ["r²SCAN single point with electric field gradients (20 atoms, 160 k-points): 5 s on 16 vCPUs (AMD EPYC).", "r²SCAN single point (20 atoms, 160 k-points): 6 s on 16 vCPUs (AMD EPYC).", "Together these used 2.9 vCPU-minutes."]}}